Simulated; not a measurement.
{"formula": "ScTiGe4", "space_group": "Amm2", "property": "Bader charges", "method": {"name": "r²SCAN, with Bader's analysis of the density", "program": "our DFT code", "known_error": "In our tests on over 100 crystals, our DFT code's and VASP's mean charges of an element differed by 0.01 e in the median, and by about 0.3 e at most, in perchlorates, where our DFT code's match a calculation with all the electrons."}, "notes": ["Sites are numbered by element in the order of the structure's list, and are given only where an element's atoms differ by 0.05 e or more.", "A Bader charge is not an oxidation state: in a salt it's usually smaller, and in an alloy it also counts how the atoms share the space.", "Our own script averages the atoms' charges, and gives any maximum of the density on a bond between two like atoms of a non-metal or metalloid to those atoms.", "Electrons between the atoms, as in an electride, count as an atom's unless the density has a maximum there."], "values": {"mean_charges_e": {"Sc": 1.49, "Ti": 1.32, "Ge": -0.7}, "charges_of_unlike_sites_e": {"Ge1": -0.54, "Ge2": -0.79, "Ge3": -0.96, "Ge4": -0.53}, "mean_basin_volumes_Å3": {"Sc": 11.1, "Ti": 10.9, "Ge": 20.3}}, "structure": {"cell": {"a": 3.724, "b": 3.745, "c": 14.79}, "sites": [["Sc", "2a", 0, 0, 0], ["Ti", "2b", 0.5, 0, 0.2095], ["Ge", "2a", 0, 0, 0.35], ["Ge", "2a", 0, 0, 0.6684], ["Ge", "2b", 0.5, 0, 0.5528], ["Ge", "2b", 0.5, 0, 0.8495]], "relaxed_in": "r²SCAN", "starting_structure": "a calculated one, made by putting other elements into a structure from the Materials Project or the Crystallography Open Database and relaxing it with the learned potential PET-OMat"}, "ground_state": {"method": "r²SCAN", "program": "our DFT code", "energy_above_hull_meV_per_atom": 36, "magnetic_order": "none"}, "run_times": {"this_property": ["Our DFT code, r²SCAN single point with Bader charges (6 atoms, 896 k-points): 47 s on 4 vCPUs (AMD EPYC)."]}}